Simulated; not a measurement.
{"formula": "Hg2TcF6", "space_group": "P-1", "property": "relaxed structure and formation energy", "method": {"name": "r²SCAN", "program": "our DFT code", "known_error": "On layered and molecular crystals in our tests, it missed measured formation enthalpies by 0.09 eV per atom on average, and without dispersion forces made volumes 4% too large. Its competing phases and elements may have used any of our builds. Put on one zero, their energies agreed within 0.13 meV per atom in nine of ten, but about one magnetic run in fifty ended in another state."}, "notes": ["The values with spin–orbit coupling rest on a further run, with no atom moved and the spins started along c. All the others leave it out. In our tests on six compounds, our DFT code and VASP differed by 0.01 eV per atom on average in the coupling's effect on the formation energy.", "The hull is built from a list of measured and predicted phases of these elements, in the same method. Most of those were relaxed by a learned potential and then loosely by DFT, which in a few left the potential's cell as it was.", "In our tests the cohesive energies of 22 transition metals missed by 0.4 eV per atom on average, and a compound carries its elements' errors in proportion.", "The density takes Tc's mass number as 98.", "A label such as F1 counts that element's sites, in the structure's order.", "The formation energy is relative to solid Hg, hcp Tc and F₂ molecules.", "Technetium has no stable isotope, so this crystal is radioactive.", "Its gap is called direct or indirect in the zone of the magnetic cell, which is 4 times as large as the crystal's primitive cell and folds its bands.", "r²SCAN can choose the wrong magnetic order, or give one to a crystal that really has none."], "caution": "Some of these results are doubtful; see the notes after them.", "structure": {"cell": {"a": 4.99, "b": 5.192, "c": 5.89, "alpha": 101.87, "beta": 100.11, "gamma": 95.6}, "sites": [["Hg", "2i", 0.422, 0.383, 0.6503], ["Tc", "1a", 0, 0, 0], ["F", "2i", 0.0738, 0.668, 0.8231], ["F", "2i", 0.2038, 0.9402, 0.2921], ["F", "2i", 0.3295, 0.1945, 0.9391]], "relaxed_in": "r²SCAN", "before_relaxation": {"source": "a calculated one from the Alexandria database", "space_group": "C2/m", "cell": {"a": 10.256, "b": 5.346, "c": 5.7, "beta": 91.06}, "sites": [["Hg", "4i", 0.2922, 0, 0.5235], ["Tc", "2a", 0, 0, 0], ["F", "4i", 0.1866, 0, 0.9941], ["F", "8j", 0.005, 0.2494, 0.2432]]}}, "values": {"formation_energy_eV_per_atom": -1.987, "energy_above_hull_meV_per_atom": 0, "cohesive_energy_eV_per_atom": 3.37, "band_gap_eV": 1.64, "gap_is_direct": false, "least_direct_gap_eV": 1.88, "density_g_per_cm3": 6.99, "volume_Å3_per_atom": 16.18, "magnetic_order": "antiferromagnetic", "kind_of_order_is_decided_in_this_method": false, "net_moment_μB_per_formula_unit": 0.0, "formation_energy_with_spin_orbit_eV_per_atom": -1.976, "band_gap_with_spin_orbit_eV": 1.62, "dimensions_of_bonding": 1, "is_polar": false, "nearest_neighbours_Å": {"Tc–F": 1.93, "Hg–F": 2.22}, "neighbours": {"Hg": "4 F (1 at 2.22 and 3 at 2.60 to 2.76 Å) and 1 Hg at 2.53 Å [HgF₄, all to one side, with angles of 74 to 149°; 1 more F at 2.90 Å]", "Tc": "6 F (2 at 1.93, 2 at 1.94 and 2 at 1.97 Å) [TcF₆ octahedron]", "F1": "1 Tc at 1.93 Å and 1 Hg at 2.60 Å (Tc–F–Hg 149°)", "F2": "1 Tc at 1.94 Å and 2 Hg at 2.65 and 2.76 Å", "F3": "1 Tc at 1.97 Å and 1 Hg at 2.22 Å (Tc–F–Hg 135°)"}, "shortest_distances_of_other_pairs_Å": {"Hg–Tc": 3.88}, "lowest_mixture_of_other_formulas": [{"formula": "TcF4", "space_group": "Fdd2", "share_of_atoms": 0.556, "formation_energy_eV_per_atom": -2.376, "structure_is_from": "our own calculations"}, {"formula": "HgF", "space_group": "I4/mmm", "share_of_atoms": 0.444, "formation_energy_eV_per_atom": -1.358, "structure_is_from": "the Materials Project"}], "energy_above_that_mixture_meV_per_atom": -63}, "notes_on_the_results": {"notes": ["DFT reaches this structure both by itself and after a learned potential has taken the relaxation's first steps. No distortion of lower symmetry was looked for, except any that an order of spins or orbitals brings, so the crystal may be unstable against one.", "The lowest orders lie so close that the rougher and the final runs rank them differently, so the kind of order isn't decided.", "The crystal's relaxation began in space group C2/m with 9 atoms in the primitive cell, and didn't keep that symmetry.", "Through its 4 F, Hg shares an edge with 1 Hg, and corners with 4 Tc. Through its 6 F, Tc shares corners with 8 Hg.", "The strongest bonds, judged by their lengths, form chains, and the shortest contact between those is Hg–F at 2.60 Å.", "Another structure of this formula, one from Alexandria in space group Cmmm, lies 80 meV per atom above the crystal.", "The pattern of the opposed spins is in doubt, since the order that was lowest in rougher runs seems to lack a change of structure by which the ground state gained.", "Without a U, the gap in r²SCAN of a compound with moments on an open d shell can be several times too narrow."]}, "run_times": {"relaxation_and_ground_state": ["The learned potential PET-MAD, first guess at the structure, which DFT may not use (9 atoms): 19 s on 4 vCPUs (AMD EPYC).", "Our DFT code, r²SCAN single point, 7 runs (9 atoms): from 8 s (200 k-points, light settings) to 24 s (192 k-points, spin-polarised, light settings) on 4 vCPUs (Intel Xeon), summing to 1.8 min.", "Our DFT code, r²SCAN single point, 23 runs (spin-polarised, light settings): from 4 s (9 atoms, 240 k-points) to 52 s (36 atoms, 80 k-points) on 16 vCPUs, summing to 5.1 min.", "Our DFT code, r²SCAN relaxation, 22 runs (spin-polarised): from 5 s (9 atoms, 5×5×5 k-mesh, 2 steps) to 5.0 min (36 atoms, 72 k-points, 24 steps) on 16 vCPUs, summing to 20 min.", "Our DFT code, r²SCAN single point with band energies, 3 runs (36 atoms, spin-polarised): from 28 s (12 k-points, bands at 15 k-points) to 5.1 min (288 k-points, bands at 78 k-points) on 16 vCPUs (Intel Xeon), summing to 10 min.", "Our DFT code, r²SCAN+SOC single point with band energies (36 atoms, 12 k-points, bands at 15 k-points): 1.7 min on 16 vCPUs (Intel Xeon).", "Together these used 10 vCPU-hours."]}}